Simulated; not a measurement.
{"subject": "Diffusion of B in place of Si, with one Si vacancy, along the coincidence interface of tetragonal MoSi2(110) with β-Si3N4(0001)", "series": ["Vacancies, alone or with a guest, diffusing along the coincidence interface of tetragonal MoSi2(110) with β-Si3N4(0001), in which the moving element changes", "Diffusion of B in place of Si, with one Si vacancy, along interfaces of MoSi2 (C11b), in which the liner or cap changes"], "method": "Plane-wave PAW r²SCAN, at a cutoff of 510 eV, with no spin–orbit coupling, zero-point energy, tunnelling or entropy. The periodic cell has 110 sites and one defect, 7.8 Å from its images. Its size is fixed, as are the atoms at its second interface, 13.6 Å away through the MoSi2 and 12.1 Å on the other side. The perfect crystal's cell has 81 sites, and meshes that are about as dense. The perfect crystal's lowest form was also relaxed in r²SCAN in a cell of 432 sites. That changes its lowest energy by -0.71 eV in r²SCAN, -0.61 eV in PBEsol and -0.59 eV in RPBE, and the segregation energies count from there. The perfect crystal's barriers are still the smaller cell's. A learned potential proposed the defect's forms and the hops between them, some of several atoms at once, from 4.5 Å into the MoSi2, where heights are negative, to 1.0 Å beyond the interface. Any Si site of the Si3N4 in that zone counted as the wire's do. The guest wasn't tried on the other sites of the Si3N4 or inside that, where it may lie lower. An optimiser of ours then relaxed on r²SCAN's forces the forms that might be lowest, and the forms and saddles of the lowest routes, aiming at 0.03 eV/Å, on 6 k-points and with a Gaussian smearing of 0.25 eV. Those runs had no spin. For some lesser hop it found only a path that stays under the route's top, and no saddle. Hops in which atoms pass from site to site in a ring round the cell, or that take an antisite about half its width from the rest of the defect, were left out. Each relaxed hop was traced from end to end, in steps that move no atom by more than about 1 Å, so a short one may have no points but its ends and its top. No frequencies were calculated. Each energy is a single point on 42 k-points, with a search for lower electronic states, extrapolated from a smearing of 0.15 eV. There the program solves a few k-points and interpolates to the rest, and the search's trials take a coarser mesh. The other methods are such single points on r²SCAN's deciding structures, on 42 k-points, scaled to their own volume of MoSi2: PBEsol (480 eV, lengths × 0.9978) and RPBE (480 eV, lengths × 1.0101). Lengths, charges and moments are r²SCAN's. A route is a chain of hops that carries B on without end, at least partly along the named direction, and its migration barrier is its highest point over that defect's lowest form. A guest and its vacancy or extra atom travel together, within about half the cell's width, so routes on which they part are left out. Of the host's atoms only Si was sent from site to site, so forms and routes with antisites weren't sought, though any that turned up count. They could raise or lower the barrier. Each migration barrier counts from the lowest state in its own cell, so where the interface binds the mover it can have a higher one than the crystal and still carry more.", "known_errors": "In random cases without a gap, a second search, twice as hard and on another potential, changed the easiest direction's value by 0.03 eV on average (2% of the mean value), and by over 0.1 eV in 4 of 32, and the other direction's by 0.02 eV on average (1% of the mean value), and by over 0.1 eV in 3 of 32. In tests, mostly of metals' grain boundaries, a new search in a cell of about twice the area changed the easiest direction's value by 0.15 eV on average (8% of the mean value), and by over 0.1 eV in 7 of 12, and the other direction's by 0.13 eV on average (6% of the mean value), and by over 0.1 eV in 3 of 11. One ordered boundary or interface at 0 K isn't a real one, which is more disordered and has many routes. In MoSi2 and WSi2 a defect's energy can converge slowly with the cell's size. So a weak binding's sign may differ at a lower coverage. ", "lab_check": "This sort missed its lab check, of activation energies along wires' interfaces. Differences between liners or caps were off by 0.39 eV, or 128% of their measured size. Real liners and caps are often amorphous, and ours are crystals.", "clean_interface": {"method": "r²SCAN", "surface_cells_of_wire_and_partner": [3, 1], "angle_between_their_shortest_lattice_vectors_deg": 29.9, "wire_strain_percent": 0, "partner_principal_strains_percent": [3.1, 2.8], "wire_thickness_A": 13.6, "partner_thickness_A": 12.1, "wire_atoms_in_a_full_layer": 9, "wire_atoms_added_at_the_interface": 0, "wires_outer_layers": [{"atoms": 9, "spacing_from_the_partners_first_layer_A": 2.05}], "pairs_across_the_interface": {"Mo-N": {"shortest_A": 2.8}, "Mo-Si": {"shortest_A": 2.46, "within_3.18_A": {"pairs_per_nm2": 5.6, "mean_A": 2.51}}, "Si-N": {"shortest_A": 1.77, "within_2.18_A": {"pairs_per_nm2": 7.5, "mean_A": 1.89}}, "Si-Si": {"shortest_A": 2.51, "within_2.66_A": {"pairs_per_nm2": 7.5, "mean_A": 2.57}}}, "work_of_parting_one_layer_within_the_wire_J_m2": 3.57, "found_by": "learned potentials' searches over translations and the number of the wire's formula units, with the lowest forms relaxed in r²SCAN. The orientation and termination were chosen, and the interface was kept sharp."}, "in_the_perfect_crystal": [{"defect": "B in place of Si, with one Si vacancy", "searched": {"PET-MAD": {"starts": 42, "forms": 14, "paths": 50}, "r²SCAN": {"forms": 12, "paths": 2, "further_tops_looked_at": 2}}, "forms": [{"form": "A", "B": {"neighbours_A": {"Mo": [2.38, 2.51, 2.51, 2.57, 2.77], "Si": [2.41, 2.56, 2.61, 2.61, 2.66]}, "next_atom_beyond_those_A": 3.16, "Voronoi_volume_A3": 12.6, "from_the_nearest_Si_site_A": 0.15, "Bader_charge_e": -0.57}, "emptiest_Si_site_before_it_was_emptied": {"neighbours_A": {"Si": [2.58, 2.63, 2.63, 2.63, 2.63, 3.2, 3.2, 3.2, 3.2], "Mo": [2.6, 2.6, 2.6, 2.6, 2.62]}, "next_atom_beyond_those_A": 4.11, "Voronoi_volume_A3": 13.4}, "nearest_atom_to_that_site_now_A": 2.47, "B_to_that_A": 5.08, "over_the_lowest_form_eV": {"r²SCAN": 0.0}}, {"form": "B", "B": {"neighbours_A": {"Si": [2.4, 2.61, 2.61, 2.62, 2.62], "Mo": [2.5, 2.51, 2.51, 2.51, 2.76]}, "next_atom_beyond_those_A": 3.19, "Voronoi_volume_A3": 12.6, "from_the_nearest_Si_site_A": 0.14, "Bader_charge_e": -0.56}, "emptiest_Si_site_before_it_was_emptied": {"neighbours_A": {"Si": [2.58, 2.63, 2.63, 2.63, 2.63, 3.2, 3.2, 3.2, 3.2], "Mo": [2.6, 2.6, 2.6, 2.6, 2.62]}, "next_atom_beyond_those_A": 4.11, "Voronoi_volume_A3": 13.4}, "nearest_atom_to_that_site_now_A": 2.46, "B_to_that_A": 6.31, "over_the_lowest_form_eV": {"r²SCAN": 0.04}}, {"form": "C", "B": {"neighbours_A": {"Mo": [2.37, 2.52, 2.52, 2.7, 2.76], "Si": [2.43, 2.44, 2.53, 2.54]}, "next_atom_beyond_those_A": 3.08, "Voronoi_volume_A3": 13.5, "from_the_nearest_Si_site_A": 0.21, "Bader_charge_e": -0.6}, "emptiest_Si_site_before_it_was_emptied": {"neighbours_A": {"Si": [2.58, 2.63, 2.63, 2.63, 2.63, 3.2, 3.2, 3.2, 3.2], "Mo": [2.6, 2.6, 2.6, 2.6, 2.62]}, "next_atom_beyond_those_A": 4.11, "Voronoi_volume_A3": 13.4}, "nearest_atom_to_that_site_now_A": 2.47, "B_to_that_A": 2.84, "over_the_lowest_form_eV": {"r²SCAN": 0.08}}, {"form": "D", "B": {"neighbours_A": {"Si": [2.46, 2.59, 2.59, 2.59, 2.59, 3.19, 3.19, 3.19, 3.19], "Mo": [2.55, 2.55, 2.55, 2.55, 2.58]}, "next_atom_beyond_those_A": 4.06, "Voronoi_volume_A3": 12.7, "from_the_nearest_Si_site_A": 0.07, "Bader_charge_e": -0.54}, "emptiest_Si_site_before_it_was_emptied": {"neighbours_A": {"Si": [2.58, 2.63, 2.63, 2.63, 2.63, 3.2, 3.2, 3.2, 3.2], "Mo": [2.6, 2.6, 2.6, 2.6, 2.62]}, "next_atom_beyond_those_A": 4.11, "Voronoi_volume_A3": 13.4}, "nearest_atom_to_that_site_now_A": 2.47, "B_to_that_A": 5.31, "over_the_lowest_form_eV": {"r²SCAN": 0.09}}, {"form": "E", "B": {"neighbours_A": {"Si": [2.39, 2.46, 2.46, 2.7, 2.7], "Mo": [2.44, 2.44, 2.62, 2.62, 2.77]}, "next_atom_beyond_those_A": 3.2, "Voronoi_volume_A3": 12.7, "from_the_nearest_Si_site_A": 0.2, "Bader_charge_e": -0.61}, "emptiest_Si_site_before_it_was_emptied": {"neighbours_A": {"Si": [2.58, 2.63, 2.63, 2.63, 2.63, 3.2, 3.2, 3.2, 3.2], "Mo": [2.6, 2.6, 2.6, 2.6, 2.62]}, "next_atom_beyond_those_A": 4.11, "Voronoi_volume_A3": 13.4}, "nearest_atom_to_that_site_now_A": 2.46, "B_to_that_A": 3.06, "over_the_lowest_form_eV": {"r²SCAN": 0.1}}, {"form": "F", "B": {"neighbours_A": {"Si": [1.94, 1.94]}, "next_atom_beyond_those_A": 2.35, "Voronoi_volume_A3": 14.6, "from_the_nearest_Si_site_A": 1.64, "Bader_charge_e": -1.53}, "emptiest_Si_site_before_it_was_emptied": {"neighbours_A": {"Si": [2.58, 2.63, 2.63, 2.63, 2.63, 3.2, 3.2, 3.2, 3.2], "Mo": [2.6, 2.6, 2.6, 2.6, 2.62]}, "next_atom_beyond_those_A": 4.11, "Voronoi_volume_A3": 13.4}, "nearest_atom_to_that_site_now_A": 1.68, "B_to_that_A": 1.68, "over_the_lowest_form_eV": {"r²SCAN": 0.24}}], "main_hops": [{"hop": 1, "between_forms": ["E", "F"], "atoms_that_move_A": [["B", 1.59]], "B_at_the_top": {"neighbours_A": {"Si": [1.98, 1.98], "Mo": [2.34, 2.34, 2.52]}, "next_atom_beyond_those_A": 2.99, "Voronoi_volume_A3": 14.4, "Bader_charge_e": -1.37}, "top_over_its_two_ends_eV": {"r²SCAN": [0.14, 0.0]}, "top_over_the_lowest_form_eV": {"r²SCAN": 0.24}}, {"hop": 2, "between_forms": ["C", "E"], "atoms_that_move_A": [["Si", 2.44]], "Si_at_the_top": {"neighbours_A": {"Mo": [2.36, 2.45, 2.69], "Si": [2.39, 2.73, 2.86], "B": [2.6]}, "next_atom_beyond_those_A": 3.0, "Voronoi_volume_A3": 16.2, "Bader_charge_e": 0.07}, "top_over_its_two_ends_eV": {"r²SCAN": [0.54, 0.52]}, "top_over_the_lowest_form_eV": {"r²SCAN": 0.61}}], "lowest_route_in_any_direction": {"hops_in_a_repeat": 6, "repeat_A": 3.2, "highest_hop": 2, "migration_barrier_eV": {"r²SCAN": 0.61, "PBEsol": 0.61, "RPBE": 0.55}}}], "at_the_interface": [{"defect": "B in place of Si, with one Si vacancy", "searched": {"PET-MAD": {"starts": 164, "forms": 248, "paths": 1021}, "r²SCAN": {"forms": 90, "paths": 56, "further_tops_looked_at": 153}}, "forms": [{"form": "A", "B": {"height_A": -0.19, "neighbours_A": {"N": [1.45]}, "next_atom_beyond_those_A": 1.98, "Voronoi_volume_A3": 12.4, "from_the_nearest_Si_site_A": 1.12, "Bader_charge_e": 0.0}, "emptiest_Si_site_before_it_was_emptied": {"height_A": -1.03, "neighbours_A": {"N": [2.1], "Mo": [2.5, 2.61, 2.69, 2.7], "Si": [2.58, 2.61, 2.66, 2.69, 2.75]}, "next_atom_beyond_those_A": 2.96, "Voronoi_volume_A3": 13.2}, "nearest_atom_to_that_site_now_A": 1.95, "B_to_that_A": 3.14, "over_the_lowest_form_eV": {"r²SCAN": 0.0}}, {"form": "B", "B": {"height_A": -1.55, "neighbours_A": {"Si": [2.06, 2.17, 2.23, 2.38], "Mo": [2.21, 2.41, 2.48]}, "next_atom_beyond_those_A": 3.21, "Voronoi_volume_A3": 11.5, "from_the_nearest_Si_site_A": 0.7, "Bader_charge_e": -1.07}, "emptiest_Si_site_before_it_was_emptied": {"height_A": -1.03, "neighbours_A": {"N": [2.1], "Mo": [2.5, 2.61, 2.69, 2.7], "Si": [2.58, 2.61, 2.66, 2.69, 2.75]}, "next_atom_beyond_those_A": 2.96, "Voronoi_volume_A3": 13.2}, "nearest_atom_to_that_site_now_A": 1.99, "B_to_that_A": 4.01, "host_atoms_well_off_their_sites": 1, "over_the_lowest_form_eV": {"r²SCAN": 0.55}}, {"form": "C", "B": {"height_A": -1.22, "neighbours_A": {"Si": [2.02], "Mo": [2.08, 2.2, 2.2]}, "next_atom_beyond_those_A": 2.58, "Voronoi_volume_A3": 12.7, "from_the_nearest_Si_site_A": 1.16, "Bader_charge_e": -1.05, "moment_muB": 0.0}, "emptiest_Si_site_before_it_was_emptied": {"height_A": -1.25, "neighbours_A": {"Si": [2.49, 2.5, 2.58, 2.73], "Mo": [2.53, 2.59, 2.65, 2.65]}, "next_atom_beyond_those_A": 3.05, "Voronoi_volume_A3": 15.3}, "nearest_atom_to_that_site_now_A": 1.56, "B_to_that_A": 3.39, "host_atoms_well_off_their_sites": 1, "over_the_lowest_form_eV": {"r²SCAN": 0.82}}], "main_hops": [{"hop": 1, "between_forms": ["B", "one that isn't listed"], "atoms_that_move_A": [["Si", 2.9], ["Mo", 1.72]], "Si_at_the_top": {"height_A": -1.48, "neighbours_A": {"Si": [2.28, 2.52, 2.62], "Mo": [2.38, 2.42, 2.48, 2.54], "N": [2.48]}, "next_atom_beyond_those_A": 3.08, "Voronoi_volume_A3": 13.4, "Bader_charge_e": 0.07, "moment_muB": 0.04}, "top_over_the_lowest_form_eV": {"r²SCAN": 2.12}}, {"hop": 2, "between_forms": ["C", "B"], "atoms_that_move_A": [["B", 2.86]], "B_at_the_top": {"height_A": -1.85, "neighbours_A": {"Si": [1.94, 2.19, 2.23], "Mo": [2.12, 2.16]}, "next_atom_beyond_those_A": 2.88, "Voronoi_volume_A3": 12.4, "Bader_charge_e": -1.24, "moment_muB": 0.01}, "top_over_its_two_ends_eV": {"r²SCAN": [1.31, 1.58]}, "top_over_the_lowest_form_eV": {"r²SCAN": 2.13}}, {"hop": 3, "between_forms": ["one that isn't listed", "one that isn't listed"], "atoms_that_move_A": [["Si", 1.94], ["B", 1.76]], "B_at_the_top": {"height_A": -1.09, "neighbours_A": {"N": [1.91], "Si": [2.08, 2.31], "Mo": [2.25, 2.36]}, "next_atom_beyond_those_A": 2.53, "Voronoi_volume_A3": 11.5, "Bader_charge_e": -0.4}, "top_over_the_lowest_form_eV": {"r²SCAN": 2.14}}, {"hop": 4, "between_forms": ["one that isn't listed", "one that isn't listed"], "atoms_that_move_A": [["Si", 1.5], ["B", 1.38], ["Mo", 1.19], ["Si", 1.06]], "B_at_the_top": {"height_A": -1.98, "neighbours_A": {"Si": [1.99, 2.0, 2.13], "Mo": [2.35, 2.37, 2.39]}, "next_atom_beyond_those_A": 2.96, "Voronoi_volume_A3": 11.7, "Bader_charge_e": -1.55}, "top": "A saddle that converged only to 0.22 eV/Å.", "top_over_the_lowest_form_eV": {"r²SCAN": 2.2}}], "lowest_route_along_[-111]": {"hops_in_a_repeat": 25, "repeat_A": {"[-111]": 6.79, "the normal to [-111]": 3.92}, "highest_hop": 4, "migration_barrier_eV": {"r²SCAN": 2.2, "PBEsol": 1.97, "RPBE": 1.96}}, "lowest_route_along_the_normal_to_[-111]": {"hops_in_a_repeat": 25, "repeat_A": {"[-111]": 6.79, "the normal to [-111]": 3.92}, "highest_hop": 4, "migration_barrier_eV": {"r²SCAN": 2.2, "PBEsol": 1.97, "RPBE": 1.96}}}], "result": {"in the perfect crystal": {"migration_barrier_eV": {"r²SCAN": 0.61, "PBEsol": 0.61, "RPBE": 0.55}}, "along [-111]": {"migration_barrier_eV": {"r²SCAN": 2.2, "PBEsol": 1.97, "RPBE": 1.96}}, "along the normal to [-111]": {"migration_barrier_eV": {"r²SCAN": 2.2, "PBEsol": 1.97, "RPBE": 1.96}}, "segregation_energy_eV_negative_if_bound": {"r²SCAN": -1.73, "PBEsol": -1.3, "RPBE": -1.42}, "easiest_top_over_the_lowest_state_in_the_perfect_crystal_eV": {"r²SCAN": 0.46, "PBEsol": 0.67, "RPBE": 0.53}, "easiest_direction_less_the_perfect_crystal_eV": {"r²SCAN": 1.58, "PBEsol": 1.36, "RPBE": 1.4}, "agreement": "The methods agree on the sign. In r²SCAN, PBEsol and RPBE the migration barrier is higher along the interface. They span 0.22 eV, or 14% of the largest.", "with_the_segregation_energy_counted": {"about": "That difference plus the segregation energy is the change in the activation energy of the flux that this defect carries, while it's dilute and in equilibrium with the perfect crystal. A strongly bound one soon fills its sites, and then gains less. Another defect may carry more.", "easiest_direction_less_the_perfect_crystal_eV": {"r²SCAN": -0.15, "PBEsol": 0.06, "RPBE": -0.02}, "agreement": "The methods disagree on the sign. In r²SCAN that flux has a lower activation energy along the interface. In PBEsol that flux has a higher activation energy along the interface. In RPBE the difference is within 0.05 eV of zero. They span 0.21 eV, or 140% of the largest."}, "log10_rates": {"about": "The common logarithm of (kT/h) exp(−E/kT), per second, with that migration barrier as E. The prefactor is assumed, and entropies and correlation are left out, so it may be off by a few powers of ten. It's for a defect that is already there.", "at_100_C": {"easiest direction": {"r²SCAN": -16.8, "PBEsol": -13.7, "RPBE": -13.6, "spread": 3.2}, "perfect crystal": {"r²SCAN": 4.7, "PBEsol": 4.7, "RPBE": 5.5, "spread": 0.8}}, "at_400_C": {"easiest direction": {"r²SCAN": -3.3, "PBEsol": -1.6, "RPBE": -1.5, "spread": 1.8}, "perfect crystal": {"r²SCAN": 8.6, "PBEsol": 8.6, "RPBE": 9.0, "spread": 0.4}}}}, "structures": {"of": "B in place of Si, with one Si vacancy, at the interface, relaxed in r²SCAN", "cell_A": [[6.7653, 3.9183, 0.0], [-6.7868, 3.9183, 0.0], [-1.0811, -1.0037, 25.6823]], "interface_at_z_A": 12.84, "symbols": "Mo Mo Mo N N N N N N N N Si Si Si Si Si Si Si Si Si Si Si Si Mo Mo Mo Mo Mo Mo Mo Mo Mo Mo Mo Mo Mo Mo Mo N N N N N N N N N N N N N N N N N N N N N N N N Si Si Si Si Si Si Si Si Si Si Si Si Si Si Si Si Si Si Si Si Si Si Si Si Si Si Si Si Si Si Si Si Si Si Si Si Si Si Si Si Si Si Si Si Si Si B", "lowest_form_A": [[5.3, 3.44, 0.5], [-3.77, 3.5, 0.37], [0.75, 3.45, 0.59], [2.17, 3.88, 22.61], [-4.62, 2.76, 22.4], [-0.24, 2.46, 22.42], [4.63, 2.5, 22.41], [-2.33, 3.89, 23.9], [-2.3, 1.15, 23.78], [0.05, 5.4, 23.95], [2.05, 1.28, 23.81], [0.76, 0.9, 0.51], [-2.58, 1.0, 25.52], [-1.41, 4.76, 0.24], [1.74, 1.27, 25.55], [3.09, 4.74, 0.55], [0.94, 5.97, 0.06], [1.09, 5.27, 22.54], [1.5, 2.25, 22.48], [3.91, 4.12, 22.48], [-1.15, 2.48, 23.9], [-1.73, 5.63, 23.9], [-4.08, 3.58, 23.82], [-0.39, 5.44, 2.74], [-2.65, 1.53, 2.76], [1.88, 1.51, 2.74], [0.73, 3.51, 4.99], [5.25, 3.51, 4.98], [-3.78, 3.51, 4.98], [1.86, 1.58, 7.21], [-0.41, 5.49, 7.23], [-2.66, 1.58, 7.24], [-3.85, 3.58, 9.49], [0.71, 3.55, 9.48], [5.26, 3.58, 9.44], [-2.73, 1.61, 11.74], [1.97, 1.73, 11.58], [-0.66, 5.64, 11.86], [2.23, 3.78, 13.72], [-4.58, 2.65, 13.74], [-0.2, 2.52, 13.94], [4.68, 2.4, 13.76], [-2.34, 3.82, 15.14], [-2.27, 0.95, 15.28], [0.14, 5.26, 15.26], [1.96, 1.27, 15.3], [2.19, 3.8, 16.65], [-4.58, 2.76, 16.66], [-0.3, 2.38, 16.71], [-2.1, 6.3, 16.66], [-2.34, 3.83, 18.11], [-2.32, 0.94, 18.13], [0.15, 5.28, 18.14], [1.95, 1.33, 18.14], [2.18, 3.84, 19.6], [-4.61, 2.8, 19.56], [-0.3, 2.39, 19.57], [4.69, 2.41, 19.56], [-2.34, 3.86, 21.05], [-2.33, 1.0, 21.0], [0.13, 5.3, 21.05], [1.96, 1.37, 21.02], [-4.9, 2.84, 2.67], [-0.4, 0.21, 2.66], [-0.4, 2.83, 2.72], [-2.66, 4.13, 2.58], [4.14, 2.82, 2.67], [1.87, 4.13, 2.71], [3.0, 4.83, 4.95], [0.72, 6.11, 4.96], [0.75, 0.9, 4.93], [-1.53, 2.21, 4.99], [-1.52, 4.82, 4.94], [2.99, 2.2, 4.96], [4.13, 2.9, 7.2], [1.84, 4.19, 7.27], [-4.92, 2.88, 7.24], [-0.4, 0.26, 7.25], [-0.38, 2.89, 7.26], [-2.68, 4.18, 7.25], [-1.52, 4.91, 9.55], [3.02, 2.28, 9.36], [2.97, 4.86, 9.59], [0.7, 6.12, 9.66], [0.73, 0.96, 9.48], [-1.56, 2.26, 9.53], [-0.43, 2.92, 12.19], [-2.61, 4.05, 11.56], [-5.18, 3.26, 12.17], [-0.54, 0.45, 11.62], [1.05, 5.14, 13.73], [1.5, 2.15, 13.88], [4.01, 4.1, 13.79], [-1.28, 2.41, 15.25], [-1.6, 5.41, 15.23], [-4.08, 3.59, 15.19], [1.14, 5.24, 16.69], [1.46, 2.18, 16.71], [3.95, 4.0, 16.69], [-1.29, 2.39, 18.14], [-1.62, 5.45, 18.12], [-4.1, 3.63, 18.11], [1.13, 5.27, 19.6], [1.46, 2.22, 19.59], [3.94, 4.03, 19.58], [-1.28, 2.43, 21.02], [-1.63, 5.49, 21.02], [-4.11, 3.66, 21.0], [3.99, 1.78, 12.65]], "top_of_the_easiest_route_A": [[5.3, 3.44, 0.5], [-3.77, 3.5, 0.37], [0.75, 3.45, 0.59], [2.17, 3.88, 22.61], [-4.62, 2.76, 22.4], [-0.24, 2.46, 22.42], [4.63, 2.5, 22.41], [-2.33, 3.89, 23.9], [-2.3, 1.15, 23.78], [0.05, 5.4, 23.95], [2.05, 1.28, 23.81], [0.76, 0.9, 0.51], [-2.58, 1.0, 25.52], [-1.41, 4.76, 0.24], [1.74, 1.27, 25.55], [3.09, 4.74, 0.55], [0.94, 5.97, 0.06], [1.09, 5.27, 22.54], [1.5, 2.25, 22.48], [3.91, 4.12, 22.48], [-1.15, 2.48, 23.9], [-1.73, 5.63, 23.9], [-4.08, 3.58, 23.82], [-0.38, 5.43, 2.74], [-2.64, 1.52, 2.76], [1.88, 1.5, 2.75], [0.75, 3.49, 5.01], [5.26, 3.49, 4.99], [-3.77, 3.49, 4.99], [1.88, 1.55, 7.21], [-0.38, 5.47, 7.26], [-2.64, 1.56, 7.25], [-3.73, 3.52, 9.47], [0.74, 3.55, 9.54], [5.23, 3.51, 9.45], [-2.67, 1.71, 11.88], [1.9, 1.5, 11.44], [-0.48, 5.61, 11.84], [2.1, 3.73, 13.79], [-4.54, 2.57, 13.88], [-0.39, 2.35, 13.73], [4.87, 2.41, 13.76], [-2.37, 3.82, 15.14], [-2.34, 0.9, 15.24], [0.11, 5.21, 15.36], [1.88, 1.24, 15.25], [2.16, 3.78, 16.66], [-4.61, 2.75, 16.7], [-0.34, 2.36, 16.64], [-2.13, 6.28, 16.67], [-2.36, 3.82, 18.11], [-2.34, 0.94, 18.11], [0.13, 5.27, 18.18], [1.91, 1.33, 18.12], [2.17, 3.84, 19.61], [-4.63, 2.8, 19.57], [-0.32, 2.39, 19.55], [4.67, 2.41, 19.56], [-2.35, 3.86, 21.05], [-2.33, 1.0, 21.0], [0.12, 5.29, 21.06], [1.95, 1.37, 21.01], [-4.89, 2.83, 2.67], [-0.39, 0.2, 2.66], [-0.39, 2.82, 2.72], [-2.65, 4.12, 2.58], [4.15, 2.8, 2.67], [1.88, 4.12, 2.71], [3.02, 4.81, 4.96], [0.74, 6.1, 4.96], [0.76, 0.88, 4.93], [-1.52, 2.19, 4.99], [-1.5, 4.8, 4.94], [3.01, 2.18, 4.96], [4.16, 2.87, 7.22], [1.87, 4.18, 7.26], [-4.89, 2.87, 7.26], [-0.39, 0.23, 7.23], [-0.37, 2.85, 7.27], [-2.65, 4.15, 7.25], [-1.44, 4.78, 9.49], [2.93, 2.36, 9.33], [3.05, 4.9, 9.64], [0.74, 6.15, 9.63], [0.73, 0.85, 9.42], [-1.47, 2.16, 9.7], [2.03, 4.03, 11.83], [-2.77, 4.21, 11.92], [-4.95, 3.03, 12.18], [-0.46, 3.14, 12.09], [1.02, 5.19, 13.91], [1.39, 2.03, 13.76], [4.01, 3.89, 13.76], [-1.37, 2.37, 15.19], [-1.62, 5.45, 15.2], [-4.1, 3.58, 15.23], [1.13, 5.22, 16.75], [1.42, 2.17, 16.67], [3.93, 3.98, 16.68], [-1.32, 2.39, 18.1], [-1.64, 5.44, 18.12], [-4.12, 3.64, 18.13], [1.12, 5.27, 19.62], [1.45, 2.22, 19.57], [3.93, 4.03, 19.58], [-1.29, 2.43, 21.01], [-1.64, 5.49, 21.02], [-4.11, 3.67, 21.0], [4.15, 1.97, 10.86]]}, "run_times": ["search for forms and paths on the learned potential PET-MAD, 3 runs (109 atoms): 79 to 4,828 s each on 16 vCPUs (AMD EPYC, AMD EPYC 9755).", "r²SCAN relaxations of forms, paths and saddles in the DFT code, 45 runs (109 atoms): 12 to 331 s each on one H100.", "force constants on the learned potential PET-MAD, from which DFT's optimiser starts, 30 runs (109 atoms): 28 to 269 s each on 8 vCPUs (AMD EPYC, AMD EPYC 9755, Intel Xeon).", "search for forms and paths on the learned potential PET-MAD, 41 runs (80 to 109 atoms): 2 to 1,574 s each on 8 vCPUs (AMD EPYC, AMD EPYC 9755, Intel Xeon).", "r²SCAN relaxations of forms, paths and saddles in the DFT code, 7 runs (80 to 109 atoms): 413 to 5,616 s each on 8 vCPUs (AMD EPYC 9755, Intel Xeon 6975P-C).", "r²SCAN single point, with a search for lower electronic states, in the DFT code, 19 runs (80 to 110 atoms): 231 to 1,650 s each on 8 vCPUs (AMD EPYC, AMD EPYC 9755, Intel Xeon).", "PBEsol stresses of the perfect crystal, for its lattice, in the DFT code (3 atoms): 20 s on 16 vCPUs (AMD EPYC).", "PBEsol single point, with a search for lower electronic states, in the DFT code, 10 runs (80 to 110 atoms): 78 to 439 s each on 8 vCPUs (AMD EPYC, AMD EPYC 9755).", "RPBE stresses of the perfect crystal, for its lattice, in the DFT code (3 atoms): 19 s on 16 vCPUs (AMD EPYC).", "RPBE single point, with a search for lower electronic states, in the DFT code, 10 runs (80 to 110 atoms): 99 to 427 s each on 8 vCPUs (AMD EPYC, AMD EPYC 9755).", "r²SCAN relaxation (80 atoms): 88 s on 8 vCPUs (AMD EPYC 9755).", "rev-vdW-DF2 stresses of the perfect crystal, for its lattice, in the DFT code (3 atoms): 36 s on 16 vCPUs (Intel Xeon).", "rev-vdW-DF2 single point, with a search for lower electronic states, in the DFT code, 2 runs (80 to 81 atoms): 112 to 154 s each on 8 vCPUs (AMD EPYC, AMD EPYC 9755).", "r²SCAN relaxation (431 atoms): 16 s on one H100.", "r²SCAN single point, with a search for lower electronic states, in the DFT code, 2 runs (431 to 432 atoms): 58 to 69 s each on one H100.", "PBEsol single point, with a search for lower electronic states, in the DFT code, 2 runs (431 to 432 atoms): 22 to 35 s each on one H100.", "RPBE single point, with a search for lower electronic states, in the DFT code, 2 runs (431 to 432 atoms): 20 to 32 s each on one H100.", "rev-vdW-DF2 single point, with a search for lower electronic states, in the DFT code, 2 runs (431 to 432 atoms): 23 to 34 s each on one H100."]}